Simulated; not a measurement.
{"formula": "Cs5GeAs3", "space_group": "Pnma", "property": "orbital make-up of the electronic states", "method": {"name": "r²SCAN+rVV10, with Löwdin's projections of the states", "program": "our DFT code", "known_error": "In our tests on 61 crystals, our DFT code and VASP agreed within 0.05 eV on a centre and 1 point on a share nine times in ten, but another choice of orbitals often changes a share by 10 to 60% of itself, and typically moves a centre by 0.1 eV, or by 0.3 for an early metal's d and 0.7 for a metal's p."}, "notes": ["Our DFT code projects the states on free atoms' orbitals, made orthogonal by Löwdin's method, and our own script averages over energy, so counts and shares are approximate.", "A shell's centre is the mean energy of the middle 80% of its filled states, over all its element's atoms, and its marks are the means around their 10% and 90% points. Its count includes its share of the bonds, so a formally empty shell has one too.", "Energies are from the valence-band top, and states are counted down to −17 eV. A shell may have gaps between its marks, so its centre is a mean and needn't be a level. Weight in a distant band can pull a mark far out, and the centre too.", "The shares of the highest filled and the lowest empty state are means over any states that are degenerate with them. Those within 0.3 eV can differ, since a flatter band nearby can outweigh that state.", "The rest of the states lies in shells that aren't named, such as most elements' outer s, or in no orbital, as between the atoms. Most metals' empty p shells aren't projected on, so their neighbours' counts and shares take in part of that weight.", "The empty d shell of Cs isn't projected on, so the other atoms' shares take in part of that weight.", "These states are calculated without spin–orbit coupling, which would split Cs 5p."], "caution": "The crystal's structure or ground state is in some doubt; see the notes after the results.", "values": {"filled_shells": {"Cs 5p": {"electrons_per_atom": 5.9, "centre_eV": -9.66, "lower_mark_eV": -10.4, "upper_mark_eV": -9.1}, "Ge 4s": {"electrons_per_atom": 1.3, "centre_eV": -8.88, "lower_mark_eV": -11.7, "upper_mark_eV": -6.1}, "Ge 4p": {"electrons_per_atom": 2.6, "centre_eV": null, "lower_mark_eV": null, "upper_mark_eV": -2.0}, "As 4s": {"electrons_per_atom": 1.7, "centre_eV": -9.39, "lower_mark_eV": -11.5, "upper_mark_eV": -5.6}, "As 4p": {"electrons_per_atom": 4.3, "centre_eV": -1.14, "lower_mark_eV": -3.8, "upper_mark_eV": -0.3}}, "shares_within_0.3_eV_of_the_valence_band_top_percent": {"As 4p": 90, "the rest": 10}, "shares_within_0.3_eV_of_the_conduction_band_bottom_percent": {"Ge 4p": 38, "As 4p": 28, "As 4s": 1, "Ge 4s": 1, "the rest": 32}, "shares_of_the_highest_filled_state_percent": {"As 4p": 91, "the rest": 8}, "shares_of_the_lowest_empty_state_percent": {"Ge 4p": 42, "As 4p": 23, "the rest": 35}}, "structure": {"cell": {"a": 14.494, "b": 6.025, "c": 15.837}, "sites": [["Cs", "4c", 0.0504, 0.25, 0.1587], ["Cs", "4c", 0.0644, 0.25, 0.4536], ["Cs", "4c", 0.1233, 0.25, 0.6876], ["Cs", "4c", 0.2786, 0.25, 0.2971], ["Cs", "4c", 0.3554, 0.25, 0.5503], ["Ge", "4c", 0.2614, 0.25, 0.9332], ["As", "4c", 0.0999, 0.25, 0.9135], ["As", "4c", 0.3098, 0.25, 0.0752], ["As", "4c", 0.369, 0.25, 0.8198]], "relaxed_in": "r²SCAN+rVV10", "starting_structure": "a measured one from the Crystallography Open Database"}, "ground_state": {"method": "r²SCAN+rVV10", "program": "our DFT code", "energy_above_hull_meV_per_atom": 0, "magnetic_order": "none"}, "notes_on_the_results": {"notes": ["Part of Ge 4p lies far down, among the s bands, which pull its lower mark down to −10.0 eV, and can pull its centre too, which comes out at −3.83 eV, so neither is given as a value.", "The highest energy at which Cs 5p holds most of the states is −8.85 eV, and the next band begins 2.65 eV above that.", "The remaining notes are on the crystal's structure and ground state.", "At its size, the gap in r²SCAN+rVV10 is typically 20 to 40% too narrow, by our tests, and can be under half the real one."]}, "run_times": {"this_property": ["Our DFT code, r²SCAN+rVV10 single point with density of states (36 atoms, 45 k-points, 144-point k-mesh for the density of states): 5.7 min on 16 vCPUs (Intel Xeon)."]}}